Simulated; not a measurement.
{"property": "migration barrier, by several methods", "host": "ZnSe", "host_structure": "zinc-blende", "defect": "interstitial Ru", "charge": 2, "unpaired_electrons": 0, "definition": "The highest point of the lowest path that was found on which the guest can travel without end in at least one direction, counted from the defect's lowest form (a form is a relaxed local minimum), at a fixed charge and spin. As for diffusion in equilibrium, the path needn't pass through that form, though a guest that starts there has to get out of it first. The guest may take a host atom's site while that atom stays beside it (within 3.3 Å for the lowest form, unless the path has a lower one, and about 4.7 Å on the way, or 0.3 Å more in the larger cell). It leaves out the energy to form the defect, and any trapping at others. That path is r²SCAN's, for travel in all three dimensions. A rough first look in r²SCAN tried the charges +4, +3, +2, +1 and 0, and set aside +3, for which it had no lowest form that held its carriers. This one was taken as the lowest of the rest over part of the gap. It needn't be the stable one at a given Fermi level.", "in_every_method": "The structures are r²SCAN's, in fixed supercells on the host's r²SCAN lattice, and the other methods' values are at those. A method shares the doubts of those that it builds on. There is no zero-point, thermal or spin–orbit term, and the two functionals have no added dispersion term. The values are for supercells with no spin polarisation, and a state with opposite moments on two parts of the defect can be lower. A charged cell has a uniform background, and no correction, which would nearly cancel in a barrier.", "check_against_measurements": "Only the two functionals were set against measurements of anything like this defect. The search can miss a lower form or path, which no later method would mend, and a measured barrier can include trapping or be along a harder direction.", "methods": [{"method": "r²SCAN", "program": "dft", "how": "Plane-wave PAW DFT, on the host's r²SCAN lattice, with the supercell fixed and all atoms free. Forms were relaxed from many starts and joined by climbing-image elastic bands, in r²SCAN at 420 eV, in 64 sites with 2×2×2 k-points. The search then went on from its low forms and hops in 128 sites with one mean-value k-point. In all it took 215 relaxations and 134 bands in r²SCAN. r²SCAN's barrier is from single points on the deciding structures, at 520 eV with 2×2×2 k-points. Those runs were made earlier, and aren't among the times below.", "known_error": "It missed 10 loosely measured barriers of interstitials, most in nitrides, by 0.43 eV on average (at worst 1.15 too low).", "doubts": ["Some of these results are doubtful; see the notes after them."], "barrier_eV": 2.13, "notes_on_the_results": {"doubts": ["The program warned of excitonic_instability at the lowest form or on the highest hop, so an electronic state may not be the lowest.", "At the highest saddle the closed shell isn't the lowest electronic state. With opposite spins free to part, and no net moment, a single point is lower in r²SCAN by 0.06 eV; in HSE06, on r²SCAN's structure in the smaller cell, by 0.08 eV; in HSE06, at its own highest saddle in the smaller cell, by 0.51 eV. The barrier as calculated is the closed shell's, and so may be too high, though another hop, which wasn't tested, could limit its fall. That was in the earlier runs, in which HSE06 also relaxed the structures.", "If the spin changes on the way, to 2 unpaired electrons, the barrier in r²SCAN in the smaller cell could be as low as 1.50 eV. The crossing between the spins wasn't calculated.", "If the spin changes on the way, to 4 unpaired electrons, the barrier in r²SCAN could be as low as 1.34 eV. The crossing between the spins wasn't calculated."]}}, {"method": "HSE06", "program": "dft", "how": "r²SCAN's value, plus the change from r²SCAN to HSE06 in self-consistent single points, in 64 sites at 520 eV with 2×2×2 k-points.", "known_error": "With its own structures it did about as well as r²SCAN on those.", "barrier_eV": 2.46}, {"method": "RPA+ on r²SCAN's orbitals", "program": "dft", "how": "r²SCAN's value, plus the change from r²SCAN to exact exchange with random-phase correlation and a local short-range correction, evaluated once on r²SCAN's orbitals. That is for the whole cell of 64 sites at 500 eV, without the cores' correlation, at the one k-point (½, ½, 0).", "known_error": "It wasn't checked on this sort of defect, and was no nearer than r²SCAN to other guests' measured barriers. Another k-point moved its change by up to 0.24 eV in a test with a small gap, and by 0.03 or less in four others.", "doubts": ["Some of these results are doubtful; see the notes after them."], "barrier_eV": 2.45, "each_run_with_its_scf": ["26.9 minutes on 32 vCPUs, with 26 GiB", "31.1 minutes on 32 vCPUs, with 26 GiB"], "notes_on_the_results": {"doubts": ["r²SCAN's gap at that k-point is only 0.46 eV in one structure, and the RPA is unsure at small gaps."]}}, {"method": "RPA+ on HSE06's orbitals", "program": "dft", "how": "HSE06's value, plus the change from HSE06 to exact exchange with random-phase correlation and a local short-range correction, evaluated once on HSE06's orbitals. That is for the whole cell of 64 sites at 500 eV, without the cores' correlation, at the one k-point (½, ½, 0).", "known_error": "It wasn't checked on this sort of defect, and was no nearer than r²SCAN to other guests' measured barriers. Other k-points moved its change by up to 0.05 eV in five hops in Si and Ge.", "barrier_eV": 2.49, "each_run_with_its_scf": ["40.5 minutes on 32 vCPUs, with 33 GiB", "45.8 minutes on 32 vCPUs, with 33 GiB"]}, {"method": "CCSD(T) embedded in RPA+", "program": "dft", "how": "The value in RPA+ on HSE06's orbitals, plus the change when coupled cluster with singles, doubles and perturbative triples replaces it for a region around the defect, in the same cell and at the same k-point. It keeps about 8 to 11 virtual natural orbitals for each occupied one, with an MP2 correction for more. The rest of the crystal stays in RPA+.", "known_error": "It wasn't checked on this sort of defect, and was no nearer than r²SCAN to other guests' measured barriers. A larger region or more virtual orbitals moved it by up to 0.03 eV in five simple closed-shell hops.", "why_null": "It wasn't run, since a region of whole shells, with all the nearest neighbours of the atoms that change, would have over about 48 occupied orbitals, the limit that was set for these machines' memory.", "barrier_eV": null}], "structures": {"about": "r²SCAN's places in the smaller cell, in Å, of the atoms near the change, at the minimum and then at the saddle, where like atoms are paired by nearness. The saddle needn't lie beside the minimum, so the arrows needn't show a single hop, and an atom's periodic image may be nearer to the guest than the place that is shown.", "unit_cell_ang": [[5.666, 0.0, 0.0], [0.0, 5.666, 0.0], [0.0, 0.0, 5.666]], "supercell_ang": [[0.0, -11.332, 0.0], [-11.332, 0.0, 0.0], [0.0, 0.0, -11.332]], "atoms": ["Ru 0.00 0.00 0.00 → -0.98 0.95 -1.16", "Zn -1.55 1.55 -1.57 → -2.06 1.30 -3.26", "Se -2.90 2.91 -2.91 → -3.26 3.28 -3.21", "Se 0.00 0.00 -2.74 → 0.22 -0.22 -2.79", "Se -2.73 0.00 0.00 → -2.75 -0.08 0.00", "Se 0.00 2.73 0.00 → 0.00 2.79 -0.06", "Se -2.80 0.00 -5.67 → -2.79 0.10 -5.53", "Zn -1.55 -1.56 1.55 → -1.35 -1.46 1.47", "Zn 1.57 -1.55 -1.55 → 1.59 -1.58 -1.24", "Zn 1.56 1.56 1.55 → 1.41 1.38 1.40", "Se 0.00 0.00 2.73 → 0.01 0.00 2.86", "Se 0.01 -2.74 -0.01 → 0.03 -2.89 0.05", "Se 2.74 0.00 0.00 → 2.89 -0.01 0.06", "Zn -4.27 1.40 -4.28 → -4.58 1.54 -4.39", "Zn -1.44 -1.44 -4.23 → -1.42 -1.56 -4.29"]}, "run_times": ["r²SCAN single point, in the DFT code, 2 runs (65 atoms): 30 to 32 s each on 16 vCPUs (AMD EPYC).", "HSE06 single point, in the DFT code, 2 runs (65 atoms): 164 to 270 s each on 16 vCPUs (AMD EPYC).", "RPA+ single point on r²SCAN's orbitals, in the DFT code, 2 runs (65 atoms): 1,615 to 1,867 s each on 32 vCPUs (AMD EPYC).", "RPA+ single point on HSE06's orbitals, in the DFT code, 2 runs (65 atoms): 2,430 to 2,750 s each on 32 vCPUs (AMD EPYC)."]}